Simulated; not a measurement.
{"formula": "VB", "space_group": "Cmcm", "property": "dilute substitutional solute", "of": {"solute": "Co"}, "method": {"name": "r²SCAN supercell, relaxed in a fixed cell and corrected for its strain", "program": "dft", "known_error": "In pure non-magnetic metals, plain r²SCAN missed 22 measured heats of solution by 0.13 eV on average and up to 0.5, 32 changes of volume by 0.6 Å³ and up to 3.8, with transition metals' the worst, and 18 bindings with a vacancy by 0.07 eV and up to 0.2, and all three heats at saturation were 0.3 to 0.7 eV too high; no compound was checked."}, "notes": ["One atom of Co took the place of one of V or B in a supercell of 96 atoms that repeats every 10.0 Å, and the atoms were relaxed in the fixed cell. Each of two unlike sites was calculated.", "No site between the atoms was calculated. Each relaxation kept its starting symmetry, so a lower form with less would have been missed. Zero-point motion and the entropy of vibrations are left out."], "structure": {"cell": {"a": 3.031, "b": 8.004, "c": 2.957}, "sites": [["V", "4c", 0, 0.1476, 0.25], ["B", "4c", 0, 0.4373, 0.25]], "relaxed_in": "r²SCAN", "starting_structure": "a measured one from the Crystallography Open Database"}, "values": {"replaces": "V", "heat_of_solution_from_its_element_eV": 1.01, "chemical_potential_of_the_replaced_atom_for_that_heat_from_its_element_eV": -1.21, "heat_of_solution_at_saturation_eV": 1.01, "change_of_volume_Å3_per_solute_atom": -1.3, "solute_moment_μB": 1.5}, "ground_state": {"method": "r²SCAN", "program": "dft", "energy_above_hull_meV_per_atom": 0, "magnetic_order": "none"}, "notes_on_the_results": {"notes": ["Its heat of solution on V is 1.01 eV, counted from ferromagnetic fcc Co (space group Fm-3m, lower in r²SCAN than its usual form). That is for the growth of the host that favours the solute most, with a chemical potential, counted from the element at 0 K, of −1.21 eV for V, in equilibrium with solid V₅B₆ from the Materials Project. It would be 2.35 eV on B, in the growth that favours each. So those differences aren't site preferences. In a growth in which the host is poorest in V, the Co prefers the site of V to that of B by 2.23 eV. In a growth in which the host is poorest in B, the Co prefers the site of V to that of B by 0.44 eV. None of the compounds of Co that were calculated would form first in that growth, so the heat at saturation is the same. The higher that is, the less dissolves. r²SCAN puts the magnetic metal Co too low in energy beside many of its compounds, so a heat that is counted from it may be some tenths of an eV too high, above all where the solute loses its moment.", "Relaxing moves the nearest atoms: 7 B by under 0.01 Å on average. By the cell's stress and the host's bulk modulus, each atom of Co would shrink the crystal by 1.3 Å³, or 15% of a mean atom's volume. The Co has a moment of 1.47 μB. A real solute's may fluctuate or be screened, which this calculation can't show, and its size and heat depend on it. The cell has a net moment of 2.42 μB, along the solute's. The host's largest moments, up to 0.10 μB, are on 4 V at 2.7 Å from the solute's site."]}, "run_times": {"this_property": ["Choice of a supercell: 3 s on 16 vCPUs (AMD EPYC).", "r²SCAN single point, 7 runs: from 20 s (4 atoms, 4,608 k-points) to 7.4 min (96 atoms, 192 k-points, spin-polarised) on 16 vCPUs (AMD EPYC), summing to 16 min.", "r²SCAN relaxation in a fixed cell, 7 runs (96 atoms, 3×3×3 k-mesh): from 60 s (4 steps) to 5.3 min (spin-polarised, 6 steps) on 16 vCPUs (AMD EPYC), summing to 20 min.", "Together these used 9.6 vCPU-hours.", "Its runs, timed or not, include those on the perfect crystal, but not any shared ones behind its elements' energies and its competing phases."]}}